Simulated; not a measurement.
{"formula": "Ti3Ru2Pd", "space_group": "P4/mmm", "property": "Bader charges", "method": {"name": "r²SCAN, with Bader's analysis of the density", "program": "our DFT code", "known_error": "In our tests on over 100 crystals, our DFT code's and VASP's mean charges of an element differed by 0.01 e in the median, and by about 0.3 e at most, in perchlorates, where our DFT code's match a calculation with all the electrons."}, "notes": ["A Bader charge is not an oxidation state: in a salt it's usually smaller, and in an alloy it also counts how the atoms share the space.", "Our own script averages the atoms' charges, and gives any maximum of the density on a bond between two like atoms of a non-metal or metalloid to those atoms.", "Electrons between the atoms, as in an electride, count as an atom's unless the density has a maximum there."], "values": {"mean_charges_e": {"Ti": 1.43, "Ru": -1.49, "Pd": -1.31}, "mean_basin_volumes_Å3": {"Ti": 9.5, "Ru": 20.0, "Pd": 20.3}}, "structure": {"cell": {"a": 3.08, "c": 9.371}, "sites": [["Ti", "1a", 0, 0, 0], ["Ti", "2g", 0, 0, 0.3232], ["Ru", "2h", 0.5, 0.5, 0.1648], ["Pd", "1d", 0.5, 0.5, 0.5]], "relaxed_in": "r²SCAN", "starting_structure": "a calculated one from the Alexandria database"}, "ground_state": {"method": "r²SCAN", "program": "our DFT code", "energy_above_hull_meV_per_atom": 48, "magnetic_order": "none"}, "run_times": {"this_property": ["Our DFT code, r²SCAN single point with Bader charges (6 atoms, 972 k-points): 16 s on 4 vCPUs (AMD EPYC)."]}}